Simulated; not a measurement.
{"series": "The ions of Mo(C6H6)₂₋ₙ(CO)ₙ, in the gas", "what_changes": "the number of C6H6 ligands that CO replaces, n", "about": "These values are gathered from the members' own records, and the series may have further members that aren't given here. A pair of members is compared in the methods that have both. The methods disagree on it if two put it in opposite orders, each by more than any stated margin, and it's otherwise too close to tell if one is within that margin. Signs are counted likewise. A percentage is null where the mean size is within the margin. Agreement between methods doesn't show that they're right.", "quantities": [{"quantity": "the vertical ionisation energy, in eV", "methods_and_checks": ["Single points in PySCF, in a triple-zeta basis with diffuse functions (quadruple zeta for CCSD(T)), on ωB97X-D3(BJ) structures, with a shared spin–orbit shift and, unless the value is vertical, zero-point energy. A member may never have been made. The check that follows covers only the members that are marked as within it. On 24 measured vertical ionisation energies of transition metals' compounds (d⁰ and d¹⁰ halides and oxides, metallocenes and two carbonyls), ωB97M-V is off by a mean of 0.22 eV (2.3%), which passes the limit of 5% that was set beforehand, as do its trends."], "members": [{"member": "Mo(C6H6)2", "ωB97M-V": 5.25, "PBE0-D3(BJ)": 5.27, "r²SCAN-D4": 5.3, "B2GP-PLYP-D3(BJ)": 5.48}, {"member": "Mo(C6H6)(CO)", "ωB97M-V": 6.48, "PBE0-D3(BJ)": 6.52, "r²SCAN-D4": 6.57, "B2GP-PLYP-D3(BJ)": 6.71, "CCSD(T)": 6.65}, {"member": "Mo(CO)2", "note": "It's within the check. The singlet of Mo(CO)2 lies too close to its triplet to be sure of its spin.", "ωB97M-V": 7.27, "PBE0-D3(BJ)": 7.47, "r²SCAN-D4": 7.58, "B2GP-PLYP-D3(BJ)": 7.62, "CCSD(T)": 7.46}], "agreement": {"margin": 0.05, "all methods": {"on_each_member's_sign": {"agree": 3, "disagree": 0}, "on_each_pair's_order": {"agree": 3, "disagree": 0}}, "PBE0-D3(BJ) against ωB97M-V": {"on_each_member's_sign": {"agree": 3, "disagree": 0}, "on_each_pair's_order": {"agree": 3, "disagree": 0}, "mean_difference": 0.0867, "mean_absolute_difference_as_percent_of_the_mean_size": 1.4, "mean_absolute_difference_in_changes_between_members_as_percent_of_their_mean_size": 8.9}, "r²SCAN-D4 against ωB97M-V": {"on_each_member's_sign": {"agree": 3, "disagree": 0}, "on_each_pair's_order": {"agree": 3, "disagree": 0}, "mean_difference": 0.15, "mean_absolute_difference_as_percent_of_the_mean_size": 2.4, "mean_absolute_difference_in_changes_between_members_as_percent_of_their_mean_size": 12.9}, "B2GP-PLYP-D3(BJ) against ωB97M-V": {"on_each_member's_sign": {"agree": 3, "disagree": 0}, "on_each_pair's_order": {"agree": 3, "disagree": 0}, "mean_difference": 0.27, "mean_absolute_difference_as_percent_of_the_mean_size": 4.3, "mean_absolute_difference_in_changes_between_members_as_percent_of_their_mean_size": 5.9}, "CCSD(T) against ωB97M-V": {"on_each_member's_sign": {"agree": 2, "disagree": 0}, "on_each_pair's_order": {"agree": 1, "disagree": 0}, "mean_difference": 0.18, "mean_absolute_difference_as_percent_of_the_mean_size": 2.6, "mean_absolute_difference_in_changes_between_members_as_percent_of_their_mean_size": 2.5}}}, {"quantity": "the adiabatic ionisation energy, in eV", "methods_and_checks": ["Single points in PySCF, in a triple-zeta basis with diffuse functions (quadruple zeta for CCSD(T)), on ωB97X-D3(BJ) structures, with a shared spin–orbit shift and, unless the value is vertical, zero-point energy. A member may never have been made. Each ion has the lowest form that any start reached. Other isomers weren't searched for, and may lie lower. The check that follows covers only the members that are marked as within it. On 23 measured adiabatic ionisation energies of transition metals' compounds (small oxides, carbonyls, Cp compounds and three monofluorides), ωB97M-V is off by a mean of 0.22 eV (2.9%), which passes the limit of 5% that was set beforehand, as do its trends."], "members": [{"member": "Mo(C6H6)2", "ωB97M-V": 5.28, "PBE0-D3(BJ)": 5.31, "r²SCAN-D4": 5.33, "B2GP-PLYP-D3(BJ)": 5.51}, {"member": "Mo(C6H6)(CO)", "ωB97M-V": 6.29, "PBE0-D3(BJ)": 6.4, "r²SCAN-D4": 6.47, "B2GP-PLYP-D3(BJ)": 6.62, "CCSD(T)": 6.54}, {"member": "Mo(CO)2", "note": "It's within the check. CCSD(T) is unsure, since its triples move it by 0.76 eV for this value. The singlet of Mo(CO)2 lies too close to its triplet to be sure of its spin.", "ωB97M-V": 6.62, "PBE0-D3(BJ)": 7.08, "r²SCAN-D4": 7.32, "B2GP-PLYP-D3(BJ)": 7.12, "CCSD(T)": 6.81}], "agreement": {"margin": 0.05, "all methods": {"on_each_member's_sign": {"agree": 3, "disagree": 0}, "on_each_pair's_order": {"agree": 3, "disagree": 0}}, "PBE0-D3(BJ) against ωB97M-V": {"on_each_member's_sign": {"agree": 3, "disagree": 0}, "on_each_pair's_order": {"agree": 3, "disagree": 0}, "mean_difference": 0.2, "mean_absolute_difference_as_percent_of_the_mean_size": 3.3, "mean_absolute_difference_in_changes_between_members_as_percent_of_their_mean_size": 32.1}, "r²SCAN-D4 against ωB97M-V": {"on_each_member's_sign": {"agree": 3, "disagree": 0}, "on_each_pair's_order": {"agree": 3, "disagree": 0}, "mean_difference": 0.31, "mean_absolute_difference_as_percent_of_the_mean_size": 5.1, "mean_absolute_difference_in_changes_between_members_as_percent_of_their_mean_size": 48.5}, "B2GP-PLYP-D3(BJ) against ωB97M-V": {"on_each_member's_sign": {"agree": 3, "disagree": 0}, "on_each_pair's_order": {"agree": 3, "disagree": 0}, "mean_difference": 0.353, "mean_absolute_difference_as_percent_of_the_mean_size": 5.8, "mean_absolute_difference_in_changes_between_members_as_percent_of_their_mean_size": 20.1}, "CCSD(T) against ωB97M-V": {"on_each_member's_sign": {"agree": 2, "disagree": 0}, "on_each_pair's_order": {"agree": 1, "disagree": 0}, "mean_difference": 0.22, "mean_absolute_difference_as_percent_of_the_mean_size": 3.4, "mean_absolute_difference_in_changes_between_members_as_percent_of_their_mean_size": 18.2}}}, {"quantity": "the adiabatic electron affinity, in eV", "methods_and_checks": ["Single points in PySCF, in a triple-zeta basis with diffuse functions (quadruple zeta for CCSD(T)), on ωB97X-D3(BJ) structures, with a shared spin–orbit shift and, unless the value is vertical, zero-point energy. A member may never have been made. Each ion has the lowest form that any start reached. Other isomers weren't searched for, and may lie lower. The check that follows covers only the members that are marked as within it. On 36 measured adiabatic electron affinities of transition metals' compounds (mostly oxides and carbonyls, with only two halides), ωB97M-V is off by a mean of 0.20 eV (9.8%), which passes the limit of 12% that was set beforehand, as do its trends."], "members": [{"member": "Mo(C6H6)2", "note": "No form of Mo(C6H6)2⁻ was found that holds its electron and lies less than 1 eV above Mo(C6H6)2, in ωB97X-D3(BJ) and without zero-point energy."}, {"member": "Mo(C6H6)(CO)", "ωB97M-V": 0.59, "PBE0-D3(BJ)": 0.75, "r²SCAN-D4": 0.85, "B2GP-PLYP-D3(BJ)": 0.82, "CCSD(T)": 0.8}, {"member": "Mo(CO)2", "note": "It's within the check. ωB97M-V is 0.37 eV from CCSD(T) for this value, so the main value is unsure. The singlet of Mo(CO)2 lies too close to its triplet to be sure of its spin.", "ωB97M-V": 1.09, "PBE0-D3(BJ)": 1.27, "r²SCAN-D4": 1.39, "B2GP-PLYP-D3(BJ)": 1.35, "CCSD(T)": 1.46}], "agreement": {"margin": 0.05, "all methods": {"on_each_member's_sign": {"agree": 2, "disagree": 0}, "on_each_pair's_order": {"agree": 1, "disagree": 0}}, "PBE0-D3(BJ) against ωB97M-V": {"on_each_member's_sign": {"agree": 2, "disagree": 0}, "on_each_pair's_order": {"agree": 1, "disagree": 0}, "mean_difference": 0.17, "mean_absolute_difference_as_percent_of_the_mean_size": 20.2, "mean_absolute_difference_in_changes_between_members_as_percent_of_their_mean_size": 4.0}, "r²SCAN-D4 against ωB97M-V": {"on_each_member's_sign": {"agree": 2, "disagree": 0}, "on_each_pair's_order": {"agree": 1, "disagree": 0}, "mean_difference": 0.28, "mean_absolute_difference_as_percent_of_the_mean_size": 33.3, "mean_absolute_difference_in_changes_between_members_as_percent_of_their_mean_size": 8.0}, "B2GP-PLYP-D3(BJ) against ωB97M-V": {"on_each_member's_sign": {"agree": 2, "disagree": 0}, "on_each_pair's_order": {"agree": 1, "disagree": 0}, "mean_difference": 0.245, "mean_absolute_difference_as_percent_of_the_mean_size": 29.2, "mean_absolute_difference_in_changes_between_members_as_percent_of_their_mean_size": 6.0}, "CCSD(T) against ωB97M-V": {"on_each_member's_sign": {"agree": 2, "disagree": 0}, "on_each_pair's_order": {"agree": 1, "disagree": 0}, "mean_difference": 0.29, "mean_absolute_difference_as_percent_of_the_mean_size": 34.5, "mean_absolute_difference_in_changes_between_members_as_percent_of_their_mean_size": 32.0}}}, {"quantity": "the peak of the total cross section for ionisation by electrons, in Å²", "methods_and_checks": ["The binary-encounter-Bethe (BEB) model, on PySCF's Hartree–Fock orbitals with its threshold moved to DFT's ionisation energy, or on G₀W₀'s levels from ωB97X-D3(BJ). Both have core potentials beyond Ne. On 1 measured peak cross section of a transition metal's compound, BEB on Hartree–Fock's levels is off by 0.30 Å² (2.0%), but that is too few to judge."], "members": [{"member": "Mo(C6H6)2", "BEB on Hartree–Fock's levels": 34.8, "BEB on G₀W₀'s levels": 39.6}, {"member": "Mo(C6H6)(CO)", "BEB on Hartree–Fock's levels": 22.9, "BEB on G₀W₀'s levels": 25.9}, {"member": "Mo(CO)2", "note": "The singlet of Mo(CO)2 lies too close to its triplet to be sure of its spin.", "BEB on Hartree–Fock's levels": 11.6, "BEB on G₀W₀'s levels": 13.7}], "agreement": {"BEB on G₀W₀'s levels against BEB on Hartree–Fock's levels": {"on_each_member's_sign": {"agree": 3, "disagree": 0}, "on_each_pair's_order": {"agree": 3, "disagree": 0}, "mean_difference": 3.3, "mean_absolute_difference_as_percent_of_the_mean_size": 14.3, "mean_absolute_difference_in_changes_between_members_as_percent_of_their_mean_size": 11.6}}}, {"quantity": "the mean static electronic polarisability, in Å³", "methods_and_checks": ["ωB97M-V without its VV10 term, in PySCF, with all electrons in x2c-TZVPPall and diffuse functions. The polarisability is the electronic part alone, from the dipole in small static fields. The check that follows covers only the members that are marked as within it. On 16 measured polarisabilities (of hydrides, halides, three metallocenes and OsO4), ωB97M-V is off by a mean of 0.31 Å³ (3.6%), which passes the limit of 6% that was set beforehand, as do its trends."], "members": [{"member": "Mo(C6H6)2", "ωB97M-V": 24.9}, {"member": "Mo(C6H6)(CO)", "ωB97M-V": 18.0}, {"member": "Mo(CO)2", "note": "The singlet of Mo(CO)2 lies too close to its triplet to be sure of its spin.", "ωB97M-V": 12.5}]}]}